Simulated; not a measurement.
{"formula": "BiCoRuO6", "space_group": "P312", "property": "lattice thermal conductivity", "of": {"temperature_K": 300}, "method": {"name": "the phonons' Boltzmann equation with three-phonon, four-phonon and isotope scattering but none by electrons or spins, and wave-like tunnelling between branches, on forces from r²SCAN+U", "program": "The DFT code, phono3py 4.13 and FourPhonon 1.3, with our own scripts for the force constants", "known_error": "In our test on six metals, against the lattice's part in published calculations that have the electrons' scattering, three came within 15% and three were about 2 to 4 times too high, and four carbides and nitrides that we checked for their high values were 4 to 9 times too high."}, "notes": ["The crystal is taken as perfectly ordered, and any mixing of its elements on one kind of site, as in a solid solution, would usually lower the conductivity, and greatly if their masses differ widely.", "The conductivity is a mean over directions, for the perfect lattice as it is at 0 K, whether or not that survives to this temperature.", "The force constants were fitted to the forces in 158 randomly displaced supercells, without the long-range forces of Born charges, which need a gap.", "The forces are those of the ferromagnetic state that was calculated, at 0 K. Heat that the spins carry is left out, and so is their scattering of phonons. That scattering would lower the lattice's part, above all where the spins are disordered.", "The strongest bonds set the cubic forces' share, which says little of a loosely held atom.", "The carriers' medians are weighted by the heat that each mode carries, and that of the free path needn't be the product of the other two. These medians follow whichever modes still carry the heat, so more scattering can raise them.", "Branches are counted from the lowest at each wavevector.", "The phonons' mesh has 1,331 wavevectors, and a listed mode's share of the heat is that of all its equivalent wavevectors together. The modes nearest Γ also stand for the longer waves that the mesh misses, so their shares, and those of the lowest frequencies, depend on the mesh.", "Tunnelling between branches is in the conductivity, and is left out of the shares of the heat and of the medians.", "The heat capacity and the diffusivity too are the vibrations' alone.", "The supercells' electrons are smeared by 0.2 eV, which weakens any anomaly that comes from the Fermi surface.", "Wavevectors q are in the reciprocal axes of the conventional cell.", "The vibrations are calculated without spin–orbit coupling, which can shift them with such heavy atoms.", "The remaining notes are on the crystal's structure and ground state.", "The magnetic orders were compared without spin–orbit coupling, which is strong on Ru, and can change which is lowest.", "r²SCAN+U can choose the wrong magnetic order, or give one to a crystal that really has none."], "caution": "Some of these results are doubtful; see the notes after them.", "structure": {"cell": {"a": 5.029, "c": 4.772}, "sites": [["Bi", "1a", 0, 0, 0], ["Co", "1d", "1/3", "2/3", 0.5], ["Ru", "1f", "2/3", "1/3", 0.5], ["O", "6l", 0.0054, 0.3737, 0.2796]], "relaxed_in": "r²SCAN+U (U = 2.3 eV on Co)", "starting_structure": "a calculated one from the Alexandria database"}, "values": {"conductivity_W_per_m_K": 4.9, "conductivity_by_axis_W_per_m_K": {"a": 5.3, "b": 5.3, "c": 4.0}, "isotopically_pure_conductivity_W_per_m_K": 4.9, "conductivity_in_100_nm_grains_W_per_m_K": 3.8, "conductivity_by_axis_within_one_100_nm_grain_W_per_m_K": {"a": 4.0, "b": 4.0, "c": 3.2}, "frequency_below_which_heat_is_carried_in_100_nm_grains_cm-1": {"50%": 85, "90%": 305}, "percent_of_heat_by_the_lowest_three_branches_in_100_nm_grains": 54, "lattice_thermal_diffusivity_mm2_per_s": 1.8, "isochoric_heat_capacity_MJ_per_m3_K": 2.72, "heat_carriers": {"median_free_path_nm": 14, "median_speed_km_per_s": 2.4, "median_lifetime_ps": 6.7, "percent_of_heat_capacity_that_carries_half_the_heat": 1.8}, "frequency_below_which_heat_is_carried_cm-1": {"50%": 68, "90%": 270}, "percent_of_heat_by_frequency_cm-1": {"0 to 50": 33, "50 to 100": 31, "100 to 150": 10, "150 to 200": 9, "200 to 250": 5, "250 to 300": 3, "300 to 350": 3, "over 350": 5}, "percent_of_heat_by_branch": {"1": 23, "2": 20, "3": 21, "4": 7, "5": 3, "6": 6, "7 to 27": 21}, "modes_that_carry_the_most_heat": [{"branch": 3, "at": "q = (1/11, 0, 0)", "equivalent_wavevectors": 6, "frequency_cm-1": 42, "speed_km_per_s": 5.7, "lifetime_ps": 32, "percent_of_heat": 7.5}, {"branch": 1, "at": "q = (1/11, 0, 1/11)", "equivalent_wavevectors": 12, "frequency_cm-1": 25, "speed_km_per_s": 2.7, "lifetime_ps": 51, "percent_of_heat": 4.5}, {"branch": 3, "at": "q = (1/11, 0, 1/11)", "equivalent_wavevectors": 12, "frequency_cm-1": 52, "speed_km_per_s": 5.1, "lifetime_ps": 13, "percent_of_heat": 4.0}, {"branch": 2, "at": "q = (1/11, 0, 1/11)", "equivalent_wavevectors": 12, "frequency_cm-1": 31, "speed_km_per_s": 3.2, "lifetime_ps": 16, "percent_of_heat": 2.0}, {"branch": 1, "at": "q = (1/11, 0, 0)", "equivalent_wavevectors": 6, "frequency_cm-1": 20, "speed_km_per_s": 2.8, "lifetime_ps": 35, "percent_of_heat": 1.9}, {"branch": 2, "at": "q = (1/11, 0, 0)", "equivalent_wavevectors": 6, "frequency_cm-1": 25, "speed_km_per_s": 3.5, "lifetime_ps": 21, "percent_of_heat": 1.8}, {"branch": 1, "at": "q = (1/11, 0, 2/11)", "equivalent_wavevectors": 12, "frequency_cm-1": 38, "speed_km_per_s": 2.5, "lifetime_ps": 26, "percent_of_heat": 1.5}, {"branch": 3, "at": "q = (0, 0, 1/11)", "equivalent_wavevectors": 2, "frequency_cm-1": 27, "speed_km_per_s": 4.2, "lifetime_ps": 35, "percent_of_heat": 1.5}], "heat_capacity_weighted_anharmonic_linewidth_percent_of_frequency": 1.7, "cubic_forces_at_classical_thermal_displacements_percent_of_harmonic": 16, "four_phonon_percent_of_heat_carrying_phonons_scattering": 8, "tunnelling_percent_of_conductivity": 6}, "ground_state": {"method": "r²SCAN+U", "program": "dft", "energy_above_hull_meV_per_atom": 9, "magnetic_order": "ferromagnetic"}, "notes_on_the_results": {"notes": ["Those differ slightly, which adds to the error of any difference between the runs, and can by itself fail a check.", "In r²SCAN+U the crystal has no gap, or one of under 0.1 eV. Heat that electrons carry, which is most of a good metal's, is left out, and so is their scattering of phonons. In our test, InAs, InSb and black phosphorus, whose calculated gaps are under 0.1 eV, came within 13% of their measured conductivities. Cu, TiC and θ-TaN came within 15% of the lattice's part in published calculations that have that scattering, but W was 4 times as high. Al was about 2 to 3.5 times as high as published even without it. TiN, HfN, TaC and NbC, which were checked for their high values, were 4 to 9 times as high as published lattice parts.", "The conductivity would be 8% higher without four-phonon scattering, and 1% lower in the relaxation-time approximation.", "Our own correction for the longest sound waves, which phono3py's mesh samples poorly, gives 10% of the conductivity.", "The grains' walls are taken to scatter every phonon. The conductivity in grains includes 0.30 W/(m K) of tunnelling, which was calculated again with the walls' scattering added to the modes' widths. The values by axis within one grain include tunnelling.", "Tunnelling isn't calculated again for the mean values without four-phonon scattering and with one isotope of each element, but is held at 0.29 W/(m K).", "By the fitted force constants, the lowest optical mode at Γ is 98 cm⁻¹, moving the atoms mostly along c, with 44% of its kinetic energy on Bi, 41% on O and 13% on Co; and the lowest mode of the waves that double the cell, at L, is 57 cm⁻¹, moving the atoms mostly perpendicular to c, with 72% of its kinetic energy on Bi and 14% on Ru. A mode can be low because its atoms are heavy, so these shares needn't show which atom is held most loosely.", "A separate calculation of its harmonic spectrum, by frozen waves, found no imaginary mode at its own wavevectors.", "The remaining notes are on the crystal's structure and ground state.", "The crystal comes out as a metal with its U, which suits insulators: a U favours moments, and an order of charges or orbitals that would open a gap can be missed."]}, "run_times": {"this_property": ["Drawing of randomly displaced supercells: 2 s on 4 vCPUs (AMD EPYC).", "r²SCAN+U single point, 157 runs (spin-polarised): from 37 s (27 atoms, 60 k-points) to 7.7 min (45 atoms, 48 k-points) on 16 vCPUs, summing to 6.1 h.", "r²SCAN+U single point, 5 runs (spin-polarised): from 8.3 min (27 atoms, 45 k-points) to 28 min (45 atoms, 36 k-points) on 16 vCPUs (AMD EPYC), summing to 90 min.", "phono3py and FourPhonon, phonon Boltzmann transport with three-phonon scattering and randomly sampled four-phonon processes, after a fit of force constants to given forces (9 atoms, 1,331 three-phonon q-points): 4.1 min on 16 vCPUs (Intel Xeon).", "Together these used 123 vCPU-hours."]}}